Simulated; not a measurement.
{"formula": "C19H18ClNO", "space_group": "P-1", "property": "spin–orbit splittings at the band edges", "method": {"name": "r²SCAN with spin–orbit coupling", "program": "dft", "known_error": "In our tests on 11 semiconductors with no atom heavier than tellurium, r²SCAN's split-off energies were typically 5% under the measured ones (in Carrier and Wei, arXiv:cond-mat/0403409), while its gaps are usually too narrow, and its spin splittings have had only one test against measurement (Sakano et al., arXiv:1205.3005)."}, "notes": ["The bands, and so the gap, were made self-consistent with spin–orbit coupling, with no atom moved.", "The crystal has an inversion, which with time reversal keeps every level twofold, so no band's spins are split.", "Coordinates of k are in the reciprocal axes of the conventional cell.", "The remaining notes are on the crystal's structure and ground state.", "In a crystal of molecules, the gap in r²SCAN+rVV10 was typically 35 to 45% narrower than by G₀W₀ in our tests."], "structure": {"cell": {"a": 6.228, "b": 8.4, "c": 15.068, "alpha": 102.25, "beta": 92.35, "gamma": 106.51}, "sites": [["C", "2i", 0.0159, 0.2901, 0.3453], ["C", "2i", 0.0151, 0.6969, 0.563], ["C", "2i", 0.0403, 0.8028, 0.1138], ["C", "2i", 0.1122, 0.1068, 0.1605], ["C", "2i", 0.0997, 0.9144, 0.8835], ["C", "2i", 0.158, 0.307, 0.4995], ["C", "2i", 0.1818, 0.9615, 0.1573], ["C", "2i", 0.205, 0.6865, 0.3047], ["C", "2i", 0.2141, 0.4309, 0.1853], ["C", "2i", 0.2243, 0.2858, 0.3158], ["C", "2i", 0.2352, 0.0757, 0.9261], ["C", "2i", 0.2654, 0.2797, 0.216], ["C", "2i", 0.3072, 0.8451, 0.3632], ["C", "2i", 0.33, 0.6022, 0.2478], ["C", "2i", 0.3363, 0.1597, 0.6914], ["C", "2i", 0.3639, 0.3002, 0.47], ["C", "2i", 0.3973, 0.2909, 0.3787], ["C", "2i", 0.4394, 0.3186, 0.7499], ["C", "2i", 0.4625, 0.0783, 0.6344], ["H", "2i", 0.0332, 0.4127, 0.1806], ["H", "2i", 0.025, 0.6264, 0.3021], ["H", "2i", 0.0811, 0.6847, 0.1085], ["H", "2i", 0.1217, 0.7146, 0.7029], ["H", "2i", 0.1343, 0.3183, 0.5711], ["H", "2i", 0.1734, 0.6865, 0.5392], ["H", "2i", 0.1627, 0.8079, 0.8865], ["H", "2i", 0.1568, 0.0987, 0.69], ["H", "2i", 0.2083, 0.9098, 0.4069], ["H", "2i", 0.2636, 0.4285, 0.1161], ["H", "2i", 0.269, 0.3338, 0.954], ["H", "2i", 0.3448, 0.9724, 0.1903], ["H", "2i", 0.3417, 0.3828, 0.7943], ["H", "2i", 0.4025, 0.1041, 0.9604], ["H", "2i", 0.3817, 0.9558, 0.5883], ["H", "2i", 0.4415, 0.7101, 0.6447], ["H", "2i", 0.4996, 0.306, 0.5192], ["H", "2i", 0.4647, 0.6842, 0.8498], ["O", "2i", 0.4927, 0.2858, 0.2081], ["N", "2i", 0.1635, 0.2117, 0.9259], ["Cl", "2i", 0.3165, 0.6111, 0.9618]], "relaxed_in": "r²SCAN+rVV10", "starting_structure": "a measured one from the Crystallography Open Database"}, "values": {"r²SCAN_gap_without_the_coupling_eV": 2.96, "r²SCAN_gap_with_the_coupling_eV": 2.96, "valence_top_at": "zone-boundary point k = (0.5, 0, 0)", "conduction_bottom_at": "zone-boundary point k = (0.5, 0, 0)", "valence_spin_splitting_meV": 0, "valence_spin_splitting_coefficient_α_eV_Å": 0, "conduction_spin_splitting_meV": 0, "conduction_spin_splitting_coefficient_α_eV_Å": 0}, "ground_state": {"method": "r²SCAN+rVV10", "program": "dft", "energy_above_hull_meV_per_atom": 174, "magnetic_order": "none"}, "notes_on_the_results": {"notes": ["Without the coupling, neither edge is a threefold level that lies clear of the other bands, so no split-off energy is given."]}, "run_times": {"this_property": ["r²SCAN single point, 2 runs (80 atoms): 7 s (18 k-points) and 20 s (72 k-points) on 16 vCPUs (AMD EPYC).", "r²SCAN single point with band energies, 2 runs (80 atoms, 18 k-points): 10 s (bands at 7 k-points) and 26 s (bands at 70 k-points) on 16 vCPUs (AMD EPYC).", "r²SCAN+SOC single point with band energies (80 atoms, 18 k-points, with a search for the band edges over many further k-points): 25 s on 16 vCPUs (AMD EPYC).", "Together these used 23 vCPU-minutes."]}}